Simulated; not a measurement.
{"formula": "Cs2Ru(NO)(C2O4)Cl3", "space_group": "P-1", "property": "elastic stiffness", "method": {"name": "r²SCAN, from the stresses under strains of about 1% with the atoms relaxed, at 0 K", "program": "dft", "known_error": "In our tests of r²SCAN on semiconductors and insulators without moments, the bulk modulus was typically 6% from the measured one (167 crystals), and the shear modulus 4%, mostly too high (57)."}, "notes": ["The constants are the independent ones, in Voigt's notation, with x along a and y in the plane of a and b.", "The first three moduli are a polycrystal's, as Hill's means of Reuss's and Voigt's bounds, and they give the sound speeds and the Debye temperature. The hydrostatic bulk modulus is a single crystal's, in the limit of zero pressure. The minimum conductivity is Cahill's estimate of what vibrations alone would carry in the same solid fully disordered, at high temperature, and isn't the crystal's.", "An elastically stable crystal can still have unstable vibrations.", "The remaining notes are on the crystal's structure and ground state.", "The gap in r²SCAN is typically 20 to 30% too narrow, by our tests."], "structure": {"cell": {"a": 6.938, "b": 7.376, "c": 12.84, "alpha": 87.81, "beta": 80.33, "gamma": 67.52}, "sites": [["Cs", "2i", 0.0676, 0.1687, 0.1447], ["Cs", "2i", 0.1865, 0.6464, 0.4145], ["Ru", "2i", 0.3081, 0.1943, 0.7937], ["C", "2i", 0.3812, 0.0769, 0.3599], ["C", "2i", 0.4034, 0.9217, 0.6237], ["O", "2i", 0.2141, 0.1931, 0.4073], ["O", "2i", 0.2414, 0.0427, 0.6864], ["O", "2i", 0.3941, 0.8141, 0.5569], ["O", "2i", 0.3948, 0.9447, 0.2922], ["O", "2i", 0.4356, 0.4219, 0.9233], ["N", "2i", 0.3813, 0.3263, 0.8763], ["Cl", "2i", 0.0552, 0.6805, 0.1288], ["Cl", "2i", 0.2449, 0.4538, 0.672], ["Cl", "2i", 0.3786, 0.908, 0.8979]], "relaxed_in": "r²SCAN", "starting_structure": "a measured one from the Crystallography Open Database"}, "values": {"bulk_modulus_GPa": 14.3, "shear_modulus_GPa": 6.3, "young_modulus_GPa": 16.5, "poisson_ratio": 0.31, "elastically_stable": true, "elastic_constants_GPa": {"C11": 26.7, "C12": 10.6, "C13": 10.7, "C22": 18.9, "C23": 11.8, "C33": 21.0, "C44": 9.3, "C55": 8.3, "C66": 5.2, "C14": 3.5, "C15": 1.7, "C16": 0.1, "C24": 1.2, "C25": 0.3, "C26": 0.6, "C34": 3.5, "C35": 0.9, "C36": 0.4, "C45": 0.8, "C46": 0.8, "C56": 1.2}, "density_g_per_cm3": 3.28, "hydrostatic_bulk_modulus_GPa": 13.8, "bulk_modulus_bounds_GPa": [13.8, 14.8], "shear_modulus_bounds_GPa": [5.9, 6.8], "universal_anisotropy_index": 0.86, "bulk_over_shear_modulus": 2.25, "young_moduli_along_x_y_z_GPa": [18.8, 11.0, 12.3], "linear_compressibilities_along_x_y_z_per_TPa": [19.1, 27.2, 26.2], "longitudinal_sound_speed_km_per_s": 2.63, "transverse_sound_speed_km_per_s": 1.39, "mean_sound_speed_km_per_s": 1.55, "debye_temperature_K": 167, "minimum_lattice_thermal_conductivity_W_per_m_K": 0.39}, "ground_state": {"method": "r²SCAN", "program": "dft", "energy_above_hull_meV_per_atom": 107, "magnetic_order": "none"}, "run_times": {"this_property": ["r²SCAN relaxation in a fixed cell for the elastic constants, 13 runs (28 atoms, 32 k-points): from 23 s (4 steps) to 60 s (8 steps) on 16 vCPUs (AMD EPYC), summing to 8.8 min."]}}